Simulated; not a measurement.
{"formula": "LaMg2Ge", "space_group": "P4/mmm", "property": "relaxed structure and formation energy", "method": {"name": "r²SCAN", "program": "dft", "known_error": "On alloys and other crystals with few anions or none in our tests, it missed measured formation enthalpies by 0.05 eV per atom and volumes by 1.5% on average. Its competing phases and elements may have used any of our builds. Put on one zero, their energies agreed within 0.13 meV per atom in nine of ten, but about one magnetic run in fifty ended in another state."}, "notes": ["A learned potential took the relaxation's first steps, and DFT finished it. No distortion of lower symmetry was looked for, except any that an order of spins or orbitals brings, so the crystal may be unstable against one.", "The hull is built from a list of measured and predicted phases of these elements, in the same method. Most of those were relaxed by a learned potential and then loosely by DFT, which in a few left the potential's cell as it was.", "The states at the Fermi level are averaged over about 0.1 eV.", "The formation energy is relative to double hcp La, hcp Mg and diamond Ge.", "Our list of phases has no other structure of this formula, so none was compared."], "structure": {"cell": {"a": 4.481, "c": 4.943}, "sites": [["La", "1a", 0, 0, 0], ["Mg", "2e", 0, 0.5, 0.5], ["Ge", "1c", 0.5, 0.5, 0]], "relaxed_in": "r²SCAN", "before_relaxation": {"source": "a guess, made by putting other elements into a known structure and scaling its cell", "space_group": "P4/mmm", "cell": {"a": 4.506, "c": 4.746}, "sites": [["La", "1a", 0, 0, 0], ["Mg", "2e", 0, 0.5, 0.5], ["Ge", "1c", 0.5, 0.5, 0]]}}, "values": {"formation_energy_eV_per_atom": -0.354, "energy_above_hull_meV_per_atom": 184, "cohesive_energy_eV_per_atom": 3.16, "band_gap_eV": 0.0, "states_at_fermi_level_per_eV_per_atom": 0.41, "unenhanced_sommerfeld_coefficient_mJ_per_K2_per_mol_of_atoms": 0.96, "density_g_per_cm3": 4.35, "volume_Å3_per_atom": 24.81, "magnetic_order": "none", "dimensions_of_bonding": 3, "is_polar": false, "nearest_neighbours_Å": {"La–Ge": 3.17, "Mg–Mg": 3.17}, "neighbours": {"La": "4 Ge at 3.17 Å and 8 Mg at 3.34 Å", "Mg": "4 Mg at 3.17 Å, 4 La at 3.34 Å and 4 Ge at 3.34 Å [cuboctahedron]", "Ge": "4 La at 3.17 Å and 8 Mg at 3.34 Å [cuboctahedron]"}, "lowest_mixture_of_other_formulas": [{"formula": "La2MgGe2", "space_group": "P4/mbm", "share_of_atoms": 0.357, "formation_energy_eV_per_atom": -0.854, "structure_is_by_analogy": true}, {"formula": "La2Mg17", "space_group": "P6_3/mmc", "share_of_atoms": 0.339, "formation_energy_eV_per_atom": -0.093, "structure_is_from": "the Materials Project"}, {"formula": "La4Mg7Ge6", "space_group": "C2/m", "share_of_atoms": 0.304, "formation_energy_eV_per_atom": -0.665}], "energy_above_that_mixture_meV_per_atom": 184}, "notes_on_the_results": {"notes": ["No lower state came from starting with parallel or opposed spins."]}, "run_times": {"relaxation_and_ground_state": ["The learned potential PET-MAD, first guess at the structure, which DFT may not use (4 atoms): 14 s on 4 vCPUs (AMD EPYC).", "r²SCAN single point, 12 runs: from 6 s (4 atoms, 320 k-points, light settings) to 12 s (8 atoms, 192 k-points, spin-polarised, light settings) on 4 vCPUs (AMD EPYC), summing to 1.7 min.", "r²SCAN relaxation (4 atoms, 360 k-points, 4 steps): 10 s on 4 vCPUs (AMD EPYC).", "r²SCAN relaxation (4 atoms, 2,178 k-points, 5 steps): 13 s on 16 vCPUs (AMD EPYC).", "r²SCAN single point with band energies (4 atoms, 432 k-points, bands at 205 k-points): 10 s on 4 vCPUs (AMD EPYC).", "Together these used 12 vCPU-minutes."]}}